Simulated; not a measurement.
{"formula": "Ti3Ta2Ge3", "space_group": "P6_3/mcm", "property": "relaxed structure and formation energy", "method": {"name": "r²SCAN", "program": "dft", "known_error": "On alloys and other crystals with few anions or none in our tests, it missed measured formation enthalpies by 0.05 eV per atom and volumes by 1.5% on average. Its competing phases and elements may have used any of our builds. Put on one zero, their energies agreed within 0.13 meV per atom in nine of ten, but about one magnetic run in fifty ended in another state."}, "notes": ["A learned potential took the relaxation's first steps, and DFT finished it. No distortion of lower symmetry was looked for, except any that an order of spins or orbitals brings, so the crystal may be unstable against one.", "The values with spin–orbit coupling rest on a further run, with no atom moved. All the others leave it out.", "The hull is built from a list of measured and predicted phases of these elements, in the same method. Most of those were relaxed by a learned potential and then loosely by DFT, which in a few left the potential's cell as it was.", "In our tests the cohesive energies of 22 transition metals missed by 0.4 eV per atom on average, and a compound carries its elements' errors in proportion.", "The states at the Fermi level are averaged over about 0.1 eV.", "The formation energy is relative to ω-Ti (lower in r²SCAN than its usual form), bcc Ta and diamond Ge.", "Our list of phases has no other structure of this formula, so none was compared."], "values": {"formation_energy_eV_per_atom": -0.584, "energy_above_hull_meV_per_atom": 33, "cohesive_energy_eV_per_atom": 5.78, "band_gap_eV": 0.0, "states_at_fermi_level_per_eV_per_atom": 0.65, "unenhanced_sommerfeld_coefficient_mJ_per_K2_per_mol_of_atoms": 1.54, "density_g_per_cm3": 9.01, "volume_Å3_per_atom": 16.67, "magnetic_order": "none", "formation_energy_with_spin_orbit_eV_per_atom": -0.585, "band_gap_with_spin_orbit_eV": 0.0, "states_at_fermi_level_with_spin_orbit_per_eV_per_atom": 0.61, "dimensions_of_bonding": 3, "is_polar": false, "nearest_neighbours_Å": {"Ti–Ge": 2.57, "Ta–Ta": 2.65}, "neighbours": {"Ti": "5 Ge (2 at 2.57, 1 at 2.73 and 2 at 2.81 Å), 4 Ta at 3.15 Å and 6 Ti (4 at 3.31 and 2 at 3.44 Å)", "Ta": "2 Ta at 2.65 Å, 6 Ge at 2.72 Å and 6 Ti at 3.15 Å", "Ge": "5 Ti (2 at 2.57, 1 at 2.73 and 2 at 2.81 Å) and 4 Ta at 2.72 Å"}, "shortest_distances_of_other_pairs_Å": {"Ge–Ge": 3.22}, "lowest_mixture_of_other_formulas": [{"formula": "Ti5Ge3", "space_group": "P6_3/mcm", "share_of_atoms": 0.6, "formation_energy_eV_per_atom": -0.75, "structure_is_from": "the Materials Project"}, {"formula": "Ta5Ge3", "space_group": "I4/mcm", "share_of_atoms": 0.4, "formation_energy_eV_per_atom": -0.418, "structure_is_from": "our own calculations"}], "energy_above_that_mixture_meV_per_atom": 33}, "structure": {"cell": {"a": 7.62, "c": 5.305}, "sites": [["Ti", "6g", 0.2608, 0, 0.25], ["Ta", "4d", "1/3", "2/3", 0], ["Ge", "6g", 0.6192, 0, 0.25]], "relaxed_in": "r²SCAN", "before_relaxation": {"source": "a guess, made by putting other elements into a structure that a learned potential had relaxed, and scaling its cell", "space_group": "P6_3/mcm", "cell": {"a": 7.614, "c": 5.32}, "sites": [["Ti", "6g", 0.2603, 0, 0.25], ["Ta", "4d", "1/3", "2/3", 0], ["Ge", "6g", 0.6195, 0, 0.25]]}}, "notes_on_the_results": {"notes": ["No lower state came from starting with parallel or opposed spins."]}, "run_times": {"relaxation_and_ground_state": ["The learned potential PET-MAD, first guess at the structure, which DFT may not use (16 atoms): 13 s on 4 vCPUs (AMD EPYC).", "r²SCAN single point, 8 runs (16 atoms): from 13 s (45 k-points, spin-polarised) to 38 s (175 k-points, spin-polarised, light settings) on 4 vCPUs (AMD EPYC), summing to 3.0 min.", "r²SCAN single point, 4 runs (spin-polarised, light settings): from 13 s (16 atoms, 175 k-points) to 55 s (32 atoms, 126 k-points) on 16 vCPUs (AMD EPYC), summing to 2.2 min.", "r²SCAN relaxation (16 atoms, 175 k-points, 5 steps): 10 s on 16 vCPUs (AMD EPYC).", "r²SCAN single point with band energies (16 atoms, 200 k-points, bands at 104 k-points): 17 s on 16 vCPUs (AMD EPYC).", "r²SCAN single point with density of states (16 atoms, 96 k-points, 768-point k-mesh for the density of states): 11 s on 16 vCPUs (AMD EPYC).", "r²SCAN+SOC single point with density of states (16 atoms, 96 k-points, 768-point k-mesh for the density of states): 43 s on 16 vCPUs (AMD EPYC).", "Together these used 70 vCPU-minutes."]}}